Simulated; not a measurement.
{"conductor": "IrAl (CsCl type)", "grain_boundary": "asymmetric 33.6° boundary (-2 -13 5)/(-3 -3 2) (Σ33)", "series": ["Asymmetric high-angle grain boundaries in IrAl (CsCl type)", "The asymmetric 33.6° boundary (-2 -13 5)/(-3 -3 2) (Σ33) in cubic conductors"], "method_of_the_energies": "Plane-wave PAW DFT in our DFT code, at 0 K, without vibrations or spin–orbit coupling. The periodic cell has 292 atoms, and two boundaries about 16 Å apart, which an inversion makes alike. r²SCAN relaxed its atoms (to 0.015 eV/Å, on a coarser mesh, and without the program's test for saddles) and its third vector. The energies are single points on a mesh of 16 k-points in the whole zone, in a single layer along the normal, with a Gaussian smearing of 0.15 eV extrapolated to none, and with the search for lower electronic states on. Those in PBEsol and RPBE are on r²SCAN's structures, scaled evenly to each method's own bulk volume. The plane waves fade out smoothly around 570 eV in r²SCAN, 450 eV in PBEsol and 450 eV in RPBE. The boundary's energy is the excess over the perfect crystal, on the same k-points in the plane, so that much of their error cancels.", "method_of_the_resistance": "Landauer transmission at zero bias between two semi-infinite perfect crystals, from plane-wave PAW DFT in our DFT code, in r²SCAN, PBEsol, LAK (the meta-GGA of Lebeda, Aschebrock and Kümmel) and PBEsol+SOC (with spin–orbit coupling), all on one structure. The junction's potential comes from a slab of 432 atoms, with about 15 Å or more of each crystal, k-points that span 38 Å or more, a Gaussian smearing of 0.1 eV and no search for lower electronic states. Each crystal's potential comes from a bulk run of its own. The plane waves fade out smoothly around 570 eV in r²SCAN, 330 eV in PBEsol, 570 eV in LAK and 330 eV in PBEsol+SOC. The conductance per area, G, is averaged over the electrons' energies at 300 K, with the atoms at rest, and is summed over 42 inequivalent k-points in r²SCAN, on a fixed mesh of 10×8. With G₁ and G₂ the perfect crystals' ballistic conductances, the specific resistance is 1/G − (1/G₁ + 1/G₂)/2, a formula that takes the arriving electrons' directions to be randomised. 1 fΩ m² is 10⁻¹⁵ Ω m². The junction is one boundary of the periodic cell, cut midway to the next on each side, and not relaxed again. The program's second, refined self-consistent run was left out.", "structure_found_by": "Learned potentials only proposed the structures. 4 independent searches, and one more from their best, made 14,311 trials on the learned NEP89 and PET-MAD-XS, many with annealing, that varied the grains' slide and the boundary's number of atoms, and exchanged unlike atoms, at the crystal's own composition. The learned PET-MAD ranked the best, and another learned potential annealed the lowest again. r²SCAN relaxed 15 candidates, and this is the lowest that ended soundly, as the relaxation's mesh ranked them. No larger repeat was tried, and the search kept the boundary to a layer about 10 Å thick.", "tests": "These tests began from our usual meshes, which have a single layer of k-points along the normal. We tested one randomly drawn high-angle boundary in each of nine conductors, in r²SCAN. Grains about 1.7 times as thick changed the energy by at most 3%. Outside MoSi2, they changed the resistance by 4% in Cu and by under 2% in the rest. In six, 18 Å of each crystal in place of 11, and a finer sum over k-points, each changed the resistance by under 1%. MoSi2's changed by 7% with a longer slab and by 2% with a finer sum. Searches twice as long, from other seeds, changed the energy by at most 1.9% for eight boundaries in elemental metals and eight in compounds, but two of their resistances by 5 and 9%. For one boundary each in CoAl, RhAl, IrAl, NiSi and NiSi2, 22 Å of each crystal in place of 15 changed the resistance by at most 0.4%, though a crystal's potential had strayed by up to 0.5 eV. On 15 ordered grain boundaries in 11 conductors, 25 Å of each crystal in the slab changed the resistance by at most 0.5%. As a second code, SIESTA with TBtrans repeated 21 of our smaller general boundaries and faults in PBEsol, on the same structures and by the same formula. Of those, 9 had guests, and all were drawn at random. Our DFT code's whole resistance differed from SIESTA's by a median 0.9%, and by at most 19%.", "lab_check": "We found no usable measurement of the resistance of a boundary or fault in such a compound. On elemental metals' clean boundaries this method missed its lab check, as in earlier studies, since real polycrystals resisted up to several times as much. These energies haven't been compared with measurements.", "geometry": {"chosen": "At random, from the boundaries with unlike planes on the two sides that fit a small periodic cell, are turned by over 15° and lie over 10° from a symmetric one, leaving out those near Σ3 to Σ11. It stands for a general boundary, but isn't a draw from a real film's.", "lower grain": {"plane": "(-2 -13 5)", "along_x": "[-1 -1 -3]"}, "upper grain": {"plane": "(-3 -3 2)", "along_x": "[-1 -1 -3]"}, "disorientation_deg": 33.6, "that_smallest_equivalent_rotation's_axis_from_the_boundary's_normal_deg": 90, "sigma": 33, "largest_strain_of_either_grain_in_the_plane_percent": 0.0, "r²SCAN_lattice_constants_A": [2.994, 2.994, 2.994]}, "doubts": ["Some of these results are doubtful; see the notes after them."], "energy_J_m2": {"r²SCAN": 1.51, "PBEsol": 1.45, "RPBE": 1.26}, "resistance": {"r²SCAN": {"specific_resistance_fOhm_m2": 8.8, "conductance_per_fOhm_m2": 0.08312, "perfect_crystal's_ballistic_conductance_per_fOhm_m2": {"lower grain": 0.315, "upper grain": 0.304}, "percent_of_channels_reflected": {"lower grain": 73.6, "upper grain": 72.6}, "percent_that_must_reflect_for_want_of_a_channel_at_the_same_wavevector_of_this_cell": {"lower grain": 11.0, "upper grain": 8.0}, "change_in_the_resistance_on_every_other_k_point_percent": 4.1}, "PBEsol": {"specific_resistance_fOhm_m2": 7.71, "conductance_per_fOhm_m2": 0.09274, "perfect_crystal's_ballistic_conductance_per_fOhm_m2": {"lower grain": 0.33, "upper grain": 0.322}, "percent_of_channels_reflected": {"lower grain": 71.9, "upper grain": 71.2}, "percent_that_must_reflect_for_want_of_a_channel_at_the_same_wavevector_of_this_cell": {"lower grain": 10.0, "upper grain": 7.0}, "change_in_the_resistance_on_every_other_k_point_percent": 3.0}, "LAK": {"specific_resistance_fOhm_m2": 10.7, "conductance_per_fOhm_m2": 0.07036, "perfect_crystal's_ballistic_conductance_per_fOhm_m2": {"lower grain": 0.287, "upper grain": 0.282}, "percent_of_channels_reflected": {"lower grain": 75.5, "upper grain": 75.0}, "percent_that_must_reflect_for_want_of_a_channel_at_the_same_wavevector_of_this_cell": {"lower grain": 12.0, "upper grain": 10.0}, "change_in_the_resistance_on_every_other_k_point_percent": -3.6}, "PBEsol+SOC": {"specific_resistance_fOhm_m2": 8.69, "conductance_per_fOhm_m2": 0.0838, "perfect_crystal's_ballistic_conductance_per_fOhm_m2": {"lower grain": 0.312, "upper grain": 0.305}, "percent_of_channels_reflected": {"lower grain": 73.1, "upper grain": 72.5}, "percent_that_must_reflect_for_want_of_a_channel_at_the_same_wavevector_of_this_cell": {"lower grain": 10.0, "upper grain": 8.0}, "change_in_the_resistance_on_every_other_k_point_percent": 5.2}}, "its_range_across_methods_as_percent_of_their_mean": 33.3, "resistivity_that_one_such_boundary_across_a_line_every_10_nm_would_add_uOhm_cm": {"r²SCAN": 88.0, "PBEsol": 77.1, "LAK": 107, "PBEsol+SOC": 86.9}, "resistance_over_that_of_a_wall_that_scatters_every_electron_at_random": {"r²SCAN": 2.7, "PBEsol": 2.5, "LAK": 3.0, "PBEsol+SOC": 2.7}, "copper_by_the_same_methods": {"of": "the same boundary", "specific_resistance_fOhm_m2": {"r²SCAN": 0.208, "PBEsol": 0.207, "LAK": 0.214}, "this_one's_over_that": {"r²SCAN": 42, "PBEsol": 37, "LAK": 50}}, "another_form_of_this_boundary": {"about": "In r²SCAN, the highest form on which one of the searches ended, as the relaxation's mesh ranked them.", "energy_J_m2": 1.54, "specific_resistance_fOhm_m2": 8.32}, "the_boundary": {"about": "In r²SCAN, against the perfect crystal with as many atoms. An atom is disturbed if its dozen or so nearest neighbours lie, as a root mean square, over 0.26 Å from their places on either side, where one of the wrong element counts as missing.", "repeat's_area_A2": 126.1, "excess_volume_A3_per_A2": 0.49, "disturbed_atoms_per_nm2": 40.4, "thickness_of_their_layer_A": 7.2, "change_in_pairs_within_2.79_A_per_nm2": {"Al–Al": 6.3, "Al–Ir": -38.1, "Ir–Ir": 4.8}, "shortest_distances_A": {"Al–Al": {"here": 2.56, "in_the_bulk": 2.99}, "Al–Ir": {"here": 2.44, "in_the_bulk": 2.59}, "Ir–Ir": {"here": 2.55, "in_the_bulk": 2.99}}, "roomiest_hole's_distance_to_its_atoms_A": {"here": 2.18, "in_the_bulk": 1.67}}, "structure": {"repeat_in_the_plane_A": [[9.9287, 0.0, 0.0], [0.0, 12.7008, 0.0]], "lower_crystal": {"fills_the_heights_below_A": 0.0, "vectors_A": [[-9.9287, 0.0, 0.0], [0.0, -12.7008, 0.0], [-4.513, 4.9392, 0.2127]], "atoms_A": [["Ir", 7.221, 3.881, -0.106], ["Al", 4.964, 4.586, -1.17]]}, "atoms_between_A": [["Ir", 2.701, 8.817, 0.083], ["Al", 7.669, 8.815, 0.106], ["Ir", 8.126, 1.058, 0.32], ["Al", 3.162, 1.053, 0.329], ["Ir", 3.619, 6.002, 0.531], ["Al", 8.579, 6.003, 0.542], ["Al", 4.062, 10.943, 0.732], ["Ir", 9.03, 10.945, 0.752], ["Al", 9.488, 3.182, 0.965], ["Ir", 4.532, 3.184, 0.984], ["Ir", -0.003, 8.117, 1.147], ["Al", 4.968, 8.121, 1.173], ["Ir", 5.429, 0.359, 1.382], ["Al", 0.462, 0.354, 1.4], ["Ir", 0.912, 5.309, 1.593], ["Al", 5.887, 5.295, 1.622], ["Ir", 6.324, 10.241, 1.782], ["Al", 1.355, 10.244, 1.818], ["Ir", 1.828, 2.479, 1.991], ["Al", 6.792, 2.481, 2.055], ["Ir", 7.236, 7.422, 2.227], ["Al", 2.26, 7.423, 2.242], ["Ir", 2.728, 12.355, 2.448], ["Al", 7.693, 12.355, 2.486], ["Al", 3.186, 4.62, 2.669], ["Ir", 8.141, 4.618, 2.676], ["Ir", 3.612, 9.542, 2.811], ["Al", 8.588, 9.546, 2.894], ["Ir", 9.052, 1.788, 3.058], ["Al", 4.092, 1.769, 3.124], ["Ir", 4.559, 6.705, 3.283], ["Al", 9.498, 6.741, 3.361], ["Ir", 0.024, 11.653, 3.511], ["Al", 4.998, 11.664, 3.523], ["Al", 0.494, 3.922, 3.712], ["Ir", 5.464, 3.899, 3.781], ["Ir", 0.914, 8.853, 3.924], ["Al", 5.908, 8.849, 3.948], ["Ir", 6.356, 1.086, 4.146], ["Al", 1.398, 1.081, 4.155], ["Ir", 1.841, 6.011, 4.33], ["Al", 6.809, 6.035, 4.454], ["Ir", 7.266, 10.961, 4.614], ["Al", 2.238, 10.962, 4.723], ["Ir", 2.774, 3.231, 4.751], ["Al", 7.74, 3.226, 4.832], ["Al", 3.194, 8.133, 4.893], ["Ir", 8.168, 8.198, 5.045], ["Ir", 3.675, 0.392, 5.202], ["Al", 8.541, 0.353, 5.281], ["Ir", 9.112, 5.331, 5.439], ["Ir", 4.511, 10.242, 5.494], ["Al", 4.165, 5.227, 5.546], ["Ir", 0.067, 2.548, 5.737], ["Al", 9.516, 10.299, 5.795], ["Al", 5.061, 2.522, 6.042], ["Ir", 5.449, 7.486, 6.063], ["Al", 0.554, 7.713, 6.21], ["Ir", 0.8, 12.505, 6.232], ["Al", 5.95, 12.339, 6.359], ["Al", 1.475, 4.569, 6.553], ["Ir", 6.463, 4.588, 6.641], ["Al", 2.45, 1.932, 6.828], ["Ir", 7.393, 1.823, 6.88], ["Al", 6.744, 9.604, 6.911], ["Ir", 2.817, 6.712, 6.932], ["Al", 7.757, 6.729, 7.009], ["Al", 2.797, 9.359, 7.141], ["Al", 2.714, 12.101, 7.744], ["Ir", 4.583, 1.027, 7.953], ["Al", 8.898, 3.834, 8.022], ["Ir", 0.248, 6.089, 8.099], ["Ir", 0.634, 10.249, 8.102], ["Al", 5.183, 6.077, 8.137], ["Ir", 4.853, 10.851, 8.152], ["Ir", 0.417, 1.706, 8.249], ["Al", 9.02, 12.291, 8.405], ["Ir", 4.006, 3.84, 8.536], ["Al", 9.094, 8.314, 8.707], ["Ir", 4.093, 8.187, 8.881], ["Al", 2.608, 5.958, 9.297], ["Ir", 7.634, 10.265, 9.306], ["Ir", 7.606, 5.936, 9.328], ["Al", 2.647, 1.745, 9.41], ["Ir", 7.673, 1.732, 9.416], ["Al", 2.733, 10.223, 9.546], ["Al", 6.288, 3.812, 9.63], ["Al", 6.204, 12.373, 9.67], ["Al", 6.379, 8.127, 9.811], ["Ir", 1.289, 3.869, 9.965], ["Ir", 1.319, 8.103, 10.045], ["Ir", 1.336, 12.333, 10.067], ["Al", 9.876, 10.252, 10.568], ["Al", 9.874, 5.944, 10.58], ["Ir", 4.972, 1.788, 10.591], ["Ir", 4.94, 5.95, 10.624], ["Al", 9.87, 1.746, 10.65], ["Ir", 5.009, 10.174, 10.74], ["Al", 3.647, 12.338, 11.113], ["Al", 3.578, 3.864, 11.122], ["Ir", 8.542, 8.076, 11.262], ["Ir", 8.524, 3.85, 11.268], ["Ir", 8.51, 12.332, 11.281], ["Al", 3.609, 8.08, 11.282], ["Al", 7.183, 5.952, 11.847], ["Al", 7.225, 10.217, 11.857], ["Al", 7.173, 1.746, 11.88], ["Ir", 2.237, 5.975, 11.888], ["Ir", 2.244, 1.747, 11.916], ["Ir", 2.23, 10.216, 11.97], ["Al", 0.871, 3.86, 12.452], ["Al", 0.884, 8.09, 12.499], ["Al", 0.858, 12.33, 12.512], ["Ir", 5.829, 3.861, 12.518], ["Ir", 5.831, 12.336, 12.524], ["Ir", 5.867, 8.067, 12.558], ["Al", 4.502, 1.746, 13.114], ["Al", 4.495, 5.963, 13.141], ["Ir", 9.459, 5.979, 13.158], ["Al", 4.503, 10.212, 13.175], ["Ir", 9.455, 10.197, 13.175], ["Ir", 9.462, 1.741, 13.191], ["Al", 8.093, 3.858, 13.75], ["Al", 8.093, 12.325, 13.77], ["Ir", 3.129, 3.858, 13.782], ["Al", 8.107, 8.085, 13.788], ["Ir", 3.133, 12.331, 13.799], ["Ir", 3.14, 8.085, 13.819], ["Al", 1.786, 5.967, 14.414], ["Al", 1.793, 1.742, 14.427], ["Ir", 6.757, 5.966, 14.438], ["Ir", 6.753, 1.741, 14.44], ["Ir", 6.759, 10.208, 14.445], ["Al", 1.788, 10.21, 14.459], ["Al", 5.394, 3.854, 15.035], ["Al", 5.399, 12.328, 15.042], ["Ir", 0.43, 3.86, 15.053], ["Al", 5.406, 8.086, 15.063], ["Ir", 0.437, 8.087, 15.074], ["Ir", 0.428, 12.32, 15.076], ["Al", 9.009, 5.97, 15.69], ["Ir", 4.052, 1.742, 15.697], ["Ir", 4.044, 5.969, 15.698], ["Ir", 4.054, 10.206, 15.713], ["Al", 9.005, 1.738, 15.715], ["Al", 9.012, 10.205, 15.717]], "upper_crystal": {"fills_the_heights_above_A": 16.02, "vectors_A": [[0.0, 4.2336, 0.0], [-9.9287, 0.0, 0.0], [3.6104, -2.1168, 0.6382]], "atoms_A": [["Ir", 11.269, 10.205, 16.977], ["Al", 9.012, 10.205, 15.701]]}}, "notes_on_the_results": {"doubts": ["Fewer than two of the independent searches ended on a form that r²SCAN puts within 0.03 J/m² of this one, so a lower one may well exist.", "In r²SCAN another form, within 0.04 J/m² of this one, resists 5% less.", "In r²SCAN, PBEsol, LAK and PBEsol+SOC: a crystal's potential in the slab strays from its bulk's by over 0.15 eV somewhere, so the slab may be too short."]}, "run_times": ["r²SCAN relaxation of the bulk, in our DFT code (2 atoms): 7 s on 16 vCPUs (AMD EPYC).", "search for the boundary's low forms, on the learned potentials NEP89, PET-MAD-XS and PET-MAD, 5 runs: 6,985 to 7,045 s each on 32 vCPUs (AMD EPYC, Intel Xeon).", "anneals by molecular dynamics, and relaxations with a learned potential, and not DFT, 3 runs (292 to 304 atoms): 370 to 441 s each on one shared H100.", "r²SCAN relaxation of a form of the boundary, in our DFT code, 15 runs (292 to 306 atoms): 15 to 21 s each on one H100.", "r²SCAN single points of the grains' perfect crystals, in our DFT code, 2 runs (2 atoms): 9 to 14 s each on one H100.", "r²SCAN single point of the bicrystal, in our DFT code, 2 runs (292 to 304 atoms): 118 to 140 s each on one H100.", "PBEsol relaxation of the bulk, in our DFT code (2 atoms): 7 s on one H200.", "PBEsol single point of the bicrystal, in our DFT code (292 atoms): 53 s on one H100.", "PBEsol single points of the grains' perfect crystals, in our DFT code (2 atoms): 12 s on one H100.", "RPBE relaxation of the bulk, in our DFT code (2 atoms): 13 s on one H200.", "RPBE single point of the bicrystal, in our DFT code (292 atoms): 55 s on one H100.", "RPBE single points of the grains' perfect crystals, in our DFT code (2 atoms): 15 s on one H100.", "r²SCAN transmission in our DFT code, 2 runs (432 to 438 atoms): 608 to 636 s each on one H100.", "PBEsol transmission in our DFT code (432 atoms): 212 s on one H100.", "LAK transmission in our DFT code (432 atoms): 625 s on one H100.", "PBEsol+SOC transmission in our DFT code (432 atoms): 1,489 s on one H100."]}